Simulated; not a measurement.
{"formula": "Sr2Mg2GeSi", "space_group": "P-6m2", "property": "effective masses", "method": {"name": "r²SCAN without spin–orbit coupling or phonons, as the bare bands' conductivity masses, averaged over each edge's carriers at 300 K", "program": "The DFT code and BoltzTraP2 26.3.1", "known_error": "In our tests against HSE06 with spin–orbit coupling, r²SCAN's mean masses were 8% off for the electrons of 12 semiconductors and 13% off for the holes of nine, which were mostly too light."}, "notes": ["A carrier's mass is the harmonic mean over directions.", "The distance to the next band is the least at one k-point, among the states within 0.1 eV of the edge."], "caution": "The crystal's structure or ground state is in some doubt; see the notes after the results.", "structure": {"cell": {"a": 4.631, "c": 8.719}, "sites": [["Sr", "2g", 0, 0, 0.2492], ["Mg", "1c", "1/3", "2/3", 0], ["Mg", "1f", "2/3", "1/3", 0.5], ["Ge", "1d", "1/3", "2/3", 0.5], ["Si", "1e", "2/3", "1/3", 0]], "relaxed_in": "r²SCAN", "starting_structure": "a calculated one from the Open Quantum Materials Database"}, "values": {"electron_mass_mₑ": 0.22, "electron_masses_by_direction_mₑ": {"in the ab plane": 0.16, "along c": 0.85}, "electron_density_of_states_mass_mₑ": 0.8, "effective_density_of_conduction_states_at_300_K_per_cm3": 1.8e+19, "conduction_bottom_at": "M", "distance_to_the_next_conduction_band_eV": 0.45, "hole_mass_mₑ": 0.2, "hole_masses_by_direction_mₑ": {"in the ab plane": 0.93, "along c": 0.077}, "hole_density_of_states_mass_mₑ": 0.5, "effective_density_of_valence_states_at_300_K_per_cm3": 8.9e+18, "valence_top_at": "Γ", "distance_to_the_next_valence_band_eV": 0.0}, "ground_state": {"method": "r²SCAN", "program": "dft", "energy_above_hull_meV_per_atom": 74, "magnetic_order": "none"}, "notes_on_the_results": {"notes": ["The remaining notes are on the crystal's structure and ground state.", "Another structure of this formula, one from OQMD in space group P4mm, lies 74 meV per atom below the crystal.", "In r²SCAN, a gap as narrow as this crystal's is often half the real one, or less."]}, "run_times": {"this_property": ["r²SCAN single point with band energies, 3 runs (6 atoms, 196 k-points): from 8 s (bands at 36 k-points) to 17 s (bands at 199 k-points) on 4 vCPUs (AMD EPYC), summing to 34 s.", "r²SCAN single point with band energies, 3 runs (6 atoms, 196 k-points): from 9 s to 10 s (both of those: bands at 320 k-points) on 16 vCPUs (AMD EPYC), summing to 29 s.", "BoltzTraP2, band interpolation and Boltzmann transport (6 atoms, 5 bands, 547 irreducible k-points): 37 s on 4 vCPUs (AMD EPYC).", "Together these used 12 vCPU-minutes."]}}